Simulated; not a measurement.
{"series": "Defects between the atoms in β-Si3N4, at a charge of +2, as scatterers of heat", "what_changes": "the guest", "about": "These values are gathered from the members' own records, and the series may have further members that aren't given here. A pair of members is compared in the methods that have both. The methods disagree on it if two put it in opposite orders, each by more than any stated margin, and it's otherwise too close to tell if one is within that margin. Signs are counted likewise. A percentage is null where the mean size is within the margin. Agreement between methods doesn't show that they're right.", "quantities": [{"quantity": "the thermal resistivity that 1e20 defects per cm³ add at 300 K, in m K/kW", "methods_and_checks": ["Each value is from VASP's force constants in that method, our T-matrix for one defect, and phono3py's Boltzmann equation, with our own sum over the three lowest branches. HSE06 and PBEsol take part of their force constants from r²SCAN, so the three aren't independent. Scattering by free carriers is left out, and for dopants that give them the measured added resistivity is typically four times r²SCAN's. For other impurities r²SCAN's is typically off by a factor of 1.6, either way. Both missed our pass mark of 1.5. Defects nearly always lower the conductivity, so the tally of signs says little here."], "members": [{"member": "Mg", "note": "It's rough in every method, for a reason that its own record gives. Our conductivity of pure β-Si3N4 is 1.5 to 2 times the measured one.", "r²SCAN": 1.97, "HSE06": 2.0, "PBEsol": 2.43}, {"member": "P", "note": "Our conductivity of pure β-Si3N4 is 1.5 to 2 times the measured one.", "r²SCAN": 4.61, "HSE06": 4.65, "PBEsol": 5.35}, {"member": "Fe", "note": "It's rough in r²SCAN, for a reason that its own record gives. Our conductivity of pure β-Si3N4 is 1.5 to 2 times the measured one.", "r²SCAN": 2.58}, {"member": "Zn", "note": "It's rough in every method, for a reason that its own record gives. Our conductivity of pure β-Si3N4 is 1.5 to 2 times the measured one.", "r²SCAN": 2.78, "HSE06": 2.88, "PBEsol": 3.36}, {"member": "As", "note": "It's rough in every method, for a reason that its own record gives. Our conductivity of pure β-Si3N4 is 1.5 to 2 times the measured one.", "r²SCAN": 3.28, "HSE06": 3.21, "PBEsol": 3.89}], "agreement": {"all methods": {"on_each_member's_sign": {"agree": 4, "disagree": 0}, "on_each_pair's_order": {"agree": 6, "disagree": 0}}, "HSE06 against r²SCAN": {"on_each_member's_sign": {"agree": 4, "disagree": 0}, "on_each_pair's_order": {"agree": 6, "disagree": 0}, "mean_difference": 0.025, "mean_absolute_difference_as_percent_of_the_mean_size": 1.9, "mean_absolute_difference_in_changes_between_members_as_percent_of_their_mean_size": 6.2}, "PBEsol against r²SCAN": {"on_each_member's_sign": {"agree": 4, "disagree": 0}, "on_each_pair's_order": {"agree": 6, "disagree": 0}, "mean_difference": 0.597, "mean_absolute_difference_as_percent_of_the_mean_size": 18.9, "mean_absolute_difference_in_changes_between_members_as_percent_of_their_mean_size": 10.3}}}, {"quantity": "the fall in the conductivity, as a mean over directions, at 300 K with 1e20 defects per cm³, in per cent", "methods_and_checks": ["Each value is from VASP's force constants in that method, our T-matrix for one defect, and phono3py's Boltzmann equation, with our own sum over the three lowest branches. HSE06 and PBEsol take part of their force constants from r²SCAN, so the three aren't independent. Scattering by free carriers is left out, and for dopants that give them the measured added resistivity is typically four times r²SCAN's. For other impurities r²SCAN's is typically off by a factor of 1.6, either way. Both missed our pass mark of 1.5. Defects nearly always lower the conductivity, so the tally of signs says little here."], "members": [{"member": "Mg", "note": "It's rough in every method, for a reason that its own record gives. Our conductivity of pure β-Si3N4 is 1.5 to 2 times the measured one.", "r²SCAN": 29.1, "HSE06": 29.3, "PBEsol": 28.6}, {"member": "P", "note": "Our conductivity of pure β-Si3N4 is 1.5 to 2 times the measured one.", "r²SCAN": 49.0, "HSE06": 49.1, "PBEsol": 46.8}, {"member": "Fe", "note": "It's rough in r²SCAN, for a reason that its own record gives. Our conductivity of pure β-Si3N4 is 1.5 to 2 times the measured one.", "r²SCAN": 35.0}, {"member": "Zn", "note": "It's rough in every method, for a reason that its own record gives. Our conductivity of pure β-Si3N4 is 1.5 to 2 times the measured one.", "r²SCAN": 36.6, "HSE06": 37.4, "PBEsol": 35.6}, {"member": "As", "note": "It's rough in every method, for a reason that its own record gives. Our conductivity of pure β-Si3N4 is 1.5 to 2 times the measured one.", "r²SCAN": 40.5, "HSE06": 40.0, "PBEsol": 39.0}], "agreement": {"margin": 1.0, "all methods": {"on_each_member's_sign": {"agree": 4, "disagree": 0}, "on_each_pair's_order": {"agree": 6, "disagree": 0}}, "HSE06 against r²SCAN": {"on_each_member's_sign": {"agree": 4, "disagree": 0}, "on_each_pair's_order": {"agree": 6, "disagree": 0}, "mean_difference": 0.15, "mean_absolute_difference_as_percent_of_the_mean_size": 1.0, "mean_absolute_difference_in_changes_between_members_as_percent_of_their_mean_size": 6.3}, "PBEsol against r²SCAN": {"on_each_member's_sign": {"agree": 4, "disagree": 0}, "on_each_pair's_order": {"agree": 6, "disagree": 0}, "mean_difference": -1.3, "mean_absolute_difference_as_percent_of_the_mean_size": 3.4, "mean_absolute_difference_in_changes_between_members_as_percent_of_their_mean_size": 8.8}}}]}